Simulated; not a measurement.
{"formula": "MoFeRh14", "space_group": "P4/mmm", "property": "relaxed structure and formation energy", "method": {"name": "r²SCAN", "program": "dft", "known_error": "On magnetic metals in our tests, it missed measured formation enthalpies by 0.08 eV per atom and volumes by 2% on average. Its competing phases and elements may have used any of our builds. Put on one zero, their energies agreed within 0.13 meV per atom in nine of ten, but about one magnetic run in fifty ended in another state."}, "notes": ["A learned potential took the relaxation's first steps, and DFT finished it. No distortion of lower symmetry was looked for, except any that an order of spins or orbitals brings, so the crystal may be unstable against one.", "The hull is built from a list of measured and predicted phases of these elements, in the same method. Most of those were relaxed by a learned potential and then loosely by DFT, which in a few left the potential's cell as it was.", "In our tests the cohesive energies of 22 transition metals missed by 0.4 eV per atom on average, and a compound carries its elements' errors in proportion.", "The states at the Fermi level are averaged over about 0.1 eV.", "A label such as Rh1 counts that element's sites, in the structure's order.", "The formation energy is relative to bcc Mo, ferromagnetic bcc Fe and fcc Rh.", "Our list of phases has no other structure of this formula, so none was compared.", "r²SCAN puts the magnetic metals Cr, Fe and Co too low in energy beside many of their compounds, so one that has been made can seem unstable, most of all where that element is among its competing phases. In our tests, the formation energies of CoSb, Co₂P, Zr₂Co, HfCo₂, FeGe, FeSi and Cr₃Si lay about 0.1 to 0.2 eV per atom above measured ones, but those of Pt's alloys with Cr or Fe (CrPt₃, FePt, FePt₃ and Fe₃Pt) lay about as far below.", "r²SCAN can give a metal moments that are too large, or that the real one lacks, and can choose the wrong order."], "values": {"formation_energy_eV_per_atom": -0.08, "energy_above_hull_meV_per_atom": 28, "cohesive_energy_eV_per_atom": 5.48, "band_gap_eV": 0.0, "states_at_fermi_level_per_eV_per_atom": 1.08, "unenhanced_sommerfeld_coefficient_mJ_per_K2_per_mol_of_atoms": 2.56, "density_g_per_cm3": 12.02, "volume_Å3_per_atom": 13.75, "magnetic_order": "antiferromagnetic", "kind_of_order_is_decided_in_this_method": true, "net_moment_μB_per_formula_unit": 0.0, "dimensions_of_bonding": 3, "is_polar": false, "nearest_neighbours_Å": {"Fe–Rh": 2.67, "Mo–Rh": 2.67, "Rh–Rh": 2.67}, "neighbours": {"Mo": "12 Rh (8 at 2.67 and 4 at 2.69 Å) [cuboctahedron]", "Fe": "12 Rh (8 at 2.67 and 4 at 2.69 Å) [cuboctahedron]", "Rh1, Rh2 and Rh3": "12 Rh at 2.69 to 2.70 Å [cuboctahedron]", "Rh4": "8 Rh at 2.67 Å, 2 Mo at 2.69 Å and 2 Fe at 2.69 Å [cuboctahedron]", "Rh5": "1 Mo at 2.67 Å, 10 Rh (2 at 2.67, 4 at 2.69 and 4 at 2.70 Å) and 1 Fe at 2.67 Å [cuboctahedron]"}, "shortest_distances_of_other_pairs_Å": {"Mo–Fe": 3.81}, "lowest_mixture_of_other_formulas": [{"formula": "MoRh8", "space_group": "I4/mmm", "share_of_atoms": 0.562, "formation_energy_eV_per_atom": -0.137, "structure_is_from": "OQMD"}, {"formula": "FeRh7", "space_group": "Fm-3m", "share_of_atoms": 0.417, "formation_energy_eV_per_atom": -0.065, "structure_is_from": "Alexandria"}, {"formula": "FeRh", "space_group": "Pm-3m", "share_of_atoms": 0.021, "formation_energy_eV_per_atom": -0.235, "structure_is_from": "the Materials Project"}], "energy_above_that_mixture_meV_per_atom": 28}, "structure": {"cell": {"a": 5.383, "c": 7.589}, "sites": [["Mo", "1a", 0, 0, 0], ["Fe", "1c", 0.5, 0.5, 0], ["Rh", "1b", 0, 0, 0.5], ["Rh", "1d", 0.5, 0.5, 0.5], ["Rh", "2e", 0, 0.5, 0.5], ["Rh", "2f", 0, 0.5, 0], ["Rh", "8r", 0.25, 0.25, 0.2474]], "relaxed_in": "r²SCAN", "before_relaxation": {"source": "a calculated one from the Alexandria database", "space_group": "P4/mmm", "cell": {"a": 5.432, "c": 7.684}, "sites": [["Mo", "1a", 0, 0, 0], ["Fe", "1c", 0.5, 0.5, 0], ["Rh", "1b", 0, 0, 0.5], ["Rh", "1d", 0.5, 0.5, 0.5], ["Rh", "2e", 0, 0.5, 0.5], ["Rh", "2f", 0, 0.5, 0], ["Rh", "8r", 0.2504, 0.2504, 0.2466]]}}, "run_times": {"relaxation_and_ground_state": ["The learned potential PET-OMat, first guess at the structure, which DFT may not use (16 atoms): 9 s on 4 vCPUs (AMD EPYC).", "r²SCAN single point, 2 runs (16 atoms, spin-polarised): 44 s (36 k-points) and 92 s (192 k-points, light settings) on 4 vCPUs (Intel Xeon).", "r²SCAN relaxation, 2 runs (spin-polarised): 29 s (16 atoms, 245 k-points, 5 steps) and 54 s (32 atoms, 5×5×5 k-mesh, 4 steps) on 16 vCPUs (Intel Xeon).", "r²SCAN single point, 3 runs (16 atoms, light settings): from 20 s (192 k-points) to 39 s (200 k-points, spin-polarised) on 4 vCPUs (Intel Xeon), summing to 95 s.", "r²SCAN single point, 9 runs (spin-polarised): from 12 s (16 atoms, 256 k-points, light settings) to 84 s (32 atoms, 360 k-points) on 16 vCPUs, summing to 5.8 min.", "r²SCAN single point with band energies (32 atoms, 360 k-points, bands at 58 k-points, spin-polarised): 2.0 min on 16 vCPUs (Intel Xeon).", "Together these used 2.7 vCPU-hours."]}}